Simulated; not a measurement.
{"material": "amorphous In₀.₈Hf₀.₂O₁.₆ on GaN", "family": "amorphous insulators on GaN and silicon carbide", "design": {"channel": "GaN", "host": "In", "guest": "Hf", "share": 0.2, "nitrogen": 0}, "what": "one cell of amorphous In₀.₈Hf₀.₂O₁.₆", "formula": "Hf9In36O72", "method": "Quenched from the melt with the learned potential PET-MAD, which also gave the vibrations, and relaxed with its cell in r²SCAN (our DFT code). The gap with vibrations is from one snapshot, so its difference from the gap at rest is noisy. A gap is at Γ. It passes over one filled level for every 20 anions, and up to as many empty ones that are spread over fewer than ten atoms. The optical permittivity is from r²SCAN in VASP.", "check_against_measurements": {"summary": "Barriers for holes were compared with 18 photoemission values from three groups, mostly of simple oxides on GaN. A change of insulator within one group's values was 0.63 eV off, against 1.03 eV for predicting no change, but among the metal oxides alone it was hardly better than predicting no change. Barriers for electrons failed the same check (1.6 eV off, no better than no change), and oxynitrides, the interface's own dipole and the other properties are unchecked.", "properties": {"barrier for holes": {"bar": "missed, with an error in a change of 0.63 eV, where 0.5 was allowed and predicting no change gives 1.03", "least_change_taken_as_resolved": "0.65 eV"}}, "failed": {"barrier for electrons": "an error in a change of 1.63 eV, against a bar of 0.50 and 1.60 for predicting no change"}}, "known_limit": "Against 12 measured cases on GaN and SiC, ten of this method's conduction edges were within about 0.8 eV, as often high as low. MgO's was about 3 eV too low, and that of an oxide of Al and Ti 1.5 eV too high. So a change in the barrier for electrons between insulators was no better than predicting none.", "caveats": ["By our own rule, a cell is partly crystallised if its cations' strongest Bragg peak is over half a perfect crystal's. Glassy ones have 0.15 to 0.4 of it, and some lie between.", "The hybrid's gaps of these glasses can miss those of real films by about 2 eV either way. Silica's is 9.9 eV against a measured 8.9 (Afanas'ev and Stesmans, 2000), and MgO's barriers on GaN are 2.3 eV for holes and 0.1 for electrons, against a measured 1.2 and 2.8 (Supardan and colleagues, 2019)."], "quench_ps": 14.1, "partly_crystallised": false, "density_g_cm3": 6.93, "optical_permittivity_zz": 4.122, "gap_ev": {"r2scan": 1.831, "hse06": 2.822, "dielectric_dependent_pbe0": 3.482, "dielectric_dependent_pbe0_with_vibrations": 3.229}, "cations": {"Hf": {"anions_around": 6.333, "median_bond_angstrom": 2.09}, "In": {"anions_around": 5.333, "median_bond_angstrom": 2.156}}, "largest_force_left_ev_angstrom": 0.038, "structure_from_learned_potential": {"lattice_angstrom": [[11.811, 0.0, 0.0], [0.0, 11.811, 0.0], [0.0, 0.0, 11.811]], "sites_fractional": [["Hf", 0.3186, 0.164, 0.1404], ["O", 0.4352, 0.608, 0.5429], ["Hf", 0.3553, 0.8949, 0.0655], ["O", 0.8824, 0.0033, 0.964], ["O", 0.5574, 0.8874, 0.9756], ["O", 0.8548, 0.2938, 0.9856], ["O", 0.8683, 0.0466, 0.7322], ["In", 0.74, 0.1475, 0.3438], ["O", 0.6692, 0.1084, 0.0943], ["Hf", 0.4881, 0.8643, 0.8131], ["O", 0.3306, 0.7698, 0.7407], ["O", 0.581, 0.3067, 0.9712], ["O", 0.6727, 0.8798, 0.7797], ["O", 0.8637, 0.0038, 0.3285], ["In", 0.3101, 0.1023, 0.8313], ["O", 0.1081, 0.8457, 0.9708], ["O", 0.0278, 0.617, 0.5277], ["O", 0.7386, 0.462, 0.8509], ["O", 0.1652, 0.5843, 0.3039], ["O", 0.6783, 0.6198, 0.6519], ["O", 0.4948, 0.0652, 0.797], ["O", 0.6564, 0.2109, 0.6495], ["O", 0.595, 0.5189, 0.3852], ["O", 0.9663, 0.7594, 0.3604], ["O", 0.4189, 0.3074, 0.1765], ["Hf", 0.6635, 0.3216, 0.8188], ["In", 0.7097, 0.2858, 0.1064], ["O", 0.7098, 0.694, 0.9628], ["Hf", 0.5463, 0.6984, 0.0355], ["In", 0.0846, 0.0217, 0.9924], ["In", 0.2792, 0.9233, 0.3296], ["O", 0.2678, 0.4965, 0.0951], ["In", 0.7554, 0.8713, 0.9458], ["O", 0.5415, 0.3851, 0.7233], ["O", 0.1136, 0.2015, 0.4652], ["O", 0.3465, 0.9249, 0.8942], ["In", 0.815, 0.2756, 0.5903], ["In", 0.5282, 0.9848, 0.473], ["O", 0.4183, 0.8601, 0.415], ["O", 0.1548, 0.02, 0.8143], ["O", 0.1522, 0.6549, 0.8423], ["In", 0.296, 0.6493, 0.176], ["In", 0.6575, 0.7906, 0.6049], ["O", 0.9113, 0.5595, 0.7151], ["In", 0.5981, 0.953, 0.1704], ["O", 0.369, 0.206, 0.9679], ["O", 0.4718, 0.3578, 0.501], ["O", 0.3429, 0.4572, 0.8607], ["In", 0.1858, 0.8453, 0.809], ["O", 0.4174, 0.115, 0.5213], ["Hf", 0.9955, 0.6015, 0.2824], ["O", 0.7561, 0.8865, 0.1247], ["O", 0.7032, 0.1485, 0.8657], ["Hf", 0.0816, 0.5903, 0.6906], ["In", 0.8187, 0.8617, 0.4188], ["In", 0.8572, 0.0278, 0.1474], ["In", 0.4111, 0.3973, 0.0166], ["In", 0.3412, 0.6289, 0.8633], ["In", 0.284, 0.5501, 0.4533], ["O", 0.4499, 0.0373, 0.1093], ["O", 0.3115, 0.2303, 0.7044], ["In", 0.3728, 0.7681, 0.5665], ["In", 0.5439, 0.1219, 0.9665], ["In", 0.5683, 0.4934, 0.5734], ["O", 0.0124, 0.4292, 0.2093], ["O", 0.0741, 0.7854, 0.6737], ["O", 0.6584, 0.7794, 0.4218], ["O", 0.7581, 0.4433, 0.1627], ["O", 0.2269, 0.7266, 0.4823], ["O", 0.3124, 0.0966, 0.2993], ["O", 0.9523, 0.673, 0.1379], ["O", 0.0773, 0.4323, 0.7772], ["O", 0.5092, 0.7015, 0.8529], ["O", 0.5005, 0.8716, 0.6344], ["O", 0.8583, 0.5581, 0.3705], ["O", 0.6413, 0.2927, 0.3018], ["O", 0.85, 0.2871, 0.7578], ["In", 0.2401, 0.3812, 0.7437], ["O", 0.6528, 0.6679, 0.1734], ["In", 0.0087, 0.0712, 0.428], ["In", 0.4753, 0.3913, 0.325], ["In", 0.5522, 0.6837, 0.3181], ["O", 0.1762, 0.2559, 0.1454], ["O", 0.0226, 0.0772, 0.1493], ["In", 0.9183, 0.8819, 0.698], ["In", 0.7424, 0.4342, 0.3384], ["O", 0.6905, 0.9706, 0.5508], ["O", 0.2543, 0.8229, 0.1907], ["O", 0.2187, 0.51, 0.6204], ["O", 0.9085, 0.5656, 0.9508], ["O", 0.8416, 0.2064, 0.2047], ["O", 0.2431, 0.0262, 0.0697], ["O", 0.356, 0.7232, 0.0162], ["O", 0.6142, 0.0285, 0.3276], ["O", 0.1389, 0.9374, 0.4222], ["In", 0.7927, 0.5958, 0.0924], ["In", 0.6837, 0.0474, 0.7127], ["O", 0.866, 0.1906, 0.4569], ["O", 0.8849, 0.782, 0.8447], ["In", 0.9955, 0.2592, 0.119], ["O", 0.2872, 0.3782, 0.3735], ["In", 0.7729, 0.6299, 0.8105], ["O", 0.8346, 0.7658, 0.5809], ["In", 0.8459, 0.5867, 0.548], ["In", 0.0153, 0.7017, 0.9653], ["In", 0.9222, 0.4174, 0.8606], ["Hf", 0.0691, 0.7924, 0.492], ["O", 0.4859, 0.8094, 0.1741], ["O", 0.5014, 0.5432, 0.0399], ["O", 0.0353, 0.1882, 0.9372], ["O", 0.7545, 0.4278, 0.5304], ["Hf", 0.8838, 0.149, 0.8723], ["In", 0.1884, 0.4116, 0.2259], ["O", 0.3997, 0.5882, 0.3045], ["In", 0.4777, 0.2399, 0.6312], ["In", 0.2807, 0.2019, 0.4412], ["O", 0.9585, 0.9329, 0.5311]]}, "structure_after_r2scan": {"lattice_angstrom": [[12.064, 0.172, -0.067], [0.172, 11.603, 0.019], [-0.067, 0.019, 11.8]], "sites_fractional": [["Hf", 0.3263, 0.1605, 0.1499], ["O", 0.4329, 0.6008, 0.5498], ["Hf", 0.3555, 0.8932, 0.0681], ["O", 0.884, 0.9983, 0.9689], ["O", 0.5625, 0.8893, 0.9728], ["O", 0.8078, 0.3007, 0.9481], ["O", 0.8554, 0.0397, 0.7372], ["In", 0.7321, 0.1486, 0.3409], ["O", 0.6686, 0.1074, 0.096], ["Hf", 0.4881, 0.8665, 0.8115], ["O", 0.3251, 0.7794, 0.7404], ["O", 0.5732, 0.3081, 0.9744], ["O", 0.6675, 0.8751, 0.7762], ["O", 0.8461, 0.0002, 0.3231], ["In", 0.3088, 0.1067, 0.8388], ["O", 0.1007, 0.8474, 0.9719], ["O", 0.0313, 0.623, 0.5259], ["O", 0.7445, 0.4564, 0.801], ["O", 0.1694, 0.5837, 0.3075], ["O", 0.6794, 0.6266, 0.6435], ["O", 0.4905, 0.0682, 0.7981], ["O", 0.6614, 0.2241, 0.661], ["O", 0.6015, 0.5259, 0.3873], ["O", 0.9772, 0.7635, 0.3529], ["O", 0.4169, 0.3057, 0.1853], ["Hf", 0.6568, 0.322, 0.8245], ["In", 0.7083, 0.2901, 0.1041], ["O", 0.707, 0.6876, 0.9578], ["Hf", 0.5486, 0.6921, 0.0346], ["In", 0.082, 0.0239, 0.0115], ["In", 0.2788, 0.9117, 0.3343], ["O", 0.265, 0.488, 0.0996], ["In", 0.7532, 0.8709, 0.9414], ["O", 0.5309, 0.3898, 0.73], ["O", 0.1051, 0.2037, 0.4292], ["O", 0.3473, 0.9269, 0.8971], ["In", 0.8187, 0.2703, 0.5936], ["In", 0.5179, 0.9925, 0.4641], ["O", 0.4246, 0.8523, 0.4136], ["O", 0.1517, 0.0354, 0.831], ["O", 0.1514, 0.6613, 0.8421], ["In", 0.2989, 0.642, 0.1751], ["In", 0.6567, 0.7994, 0.5942], ["O", 0.9171, 0.5661, 0.71], ["In", 0.6021, 0.949, 0.1704], ["O", 0.367, 0.2081, 0.9751], ["O", 0.498, 0.354, 0.4991], ["O", 0.3403, 0.462, 0.867], ["In", 0.1807, 0.8558, 0.8128], ["O", 0.4097, 0.1196, 0.5278], ["Hf", 0.0014, 0.5975, 0.2829], ["O", 0.7572, 0.8795, 0.1215], ["O", 0.6978, 0.1403, 0.8651], ["Hf", 0.0835, 0.595, 0.6907], ["In", 0.8246, 0.8486, 0.4061], ["In", 0.8549, 0.0241, 0.145], ["In", 0.4084, 0.3952, 0.0212], ["In", 0.3392, 0.6357, 0.8592], ["In", 0.287, 0.5504, 0.4569], ["O", 0.4515, 0.0337, 0.1089], ["O", 0.3102, 0.2326, 0.7075], ["In", 0.3755, 0.7667, 0.5693], ["In", 0.5432, 0.1187, 0.9684], ["In", 0.577, 0.494, 0.5765], ["O", 0.0211, 0.4217, 0.2275], ["O", 0.0747, 0.7939, 0.6728], ["O", 0.6614, 0.7867, 0.4115], ["O", 0.7776, 0.4414, 0.1618], ["O", 0.232, 0.733, 0.4805], ["O", 0.3241, 0.085, 0.3059], ["O", 0.9593, 0.6647, 0.1341], ["O", 0.0814, 0.438, 0.7816], ["O", 0.5052, 0.7001, 0.854], ["O", 0.4979, 0.8705, 0.6349], ["O", 0.8618, 0.5667, 0.367], ["O", 0.6439, 0.3021, 0.2894], ["O", 0.9, 0.2663, 0.7449], ["In", 0.2413, 0.3864, 0.7499], ["O", 0.6565, 0.6645, 0.1718], ["In", 0.0017, 0.0695, 0.4027], ["In", 0.4809, 0.3948, 0.3276], ["In", 0.5522, 0.6871, 0.3148], ["O", 0.1807, 0.2464, 0.1621], ["O", 0.0224, 0.0604, 0.1819], ["In", 0.9156, 0.8823, 0.6898], ["In", 0.7464, 0.4407, 0.3363], ["O", 0.6735, 0.9833, 0.5485], ["O", 0.2585, 0.818, 0.1909], ["O", 0.2199, 0.5148, 0.6234], ["O", 0.9044, 0.561, 0.9442], ["O", 0.8409, 0.2045, 0.1981], ["O", 0.243, 0.026, 0.0767], ["O", 0.3587, 0.72, 0.0174], ["O", 0.6001, 0.041, 0.3214], ["O", 0.1414, 0.944, 0.4229], ["In", 0.799, 0.5989, 0.0912], ["In", 0.6771, 0.0482, 0.7118], ["O", 0.8593, 0.1905, 0.4501], ["O", 0.8817, 0.7808, 0.8405], ["In", 0.0044, 0.2498, 0.1567], ["O", 0.2941, 0.3739, 0.387], ["In", 0.7729, 0.6327, 0.8028], ["O", 0.8316, 0.7692, 0.5743], ["In", 0.8504, 0.5859, 0.5452], ["In", 0.0119, 0.6994, 0.9591], ["In", 0.9205, 0.4151, 0.8437], ["Hf", 0.0734, 0.7974, 0.4899], ["O", 0.4891, 0.8068, 0.172], ["O", 0.5029, 0.5369, 0.0516], ["O", 0.0065, 0.1926, 0.9793], ["O", 0.7643, 0.4272, 0.5255], ["Hf", 0.874, 0.1506, 0.8771], ["In", 0.1964, 0.4062, 0.2377], ["O", 0.4036, 0.5828, 0.306], ["In", 0.4746, 0.2456, 0.6351], ["In", 0.2704, 0.1937, 0.4408], ["O", 0.9569, 0.9352, 0.5203]]}, "run_times": ["r²SCAN and HSE06 on the channel's crystal in our DFT code (4 atoms): 11 s on 16 vCPUs (Intel Xeon).", "melt, quench and vibrations of the glass with PET-MAD, 6 runs (117 atoms): 931 to 2,139 s each on 4 vCPUs (AMD EPYC, Intel Xeon).", "r²SCAN relaxation of the glass in our DFT code, 6 runs (117 atoms): 132 to 347 s each on 16 vCPUs (AMD EPYC, Intel Xeon).", "levels of the glass in our DFT code, once with HSE06 and twice with dielectric-dependent PBE0, 6 runs (117 atoms): 385 to 1,039 s each on 16 vCPUs (AMD EPYC, Intel Xeon).", "melt and quench of the insulator on the channel with PET-MAD, 10 runs (294 atoms): 788 to 3,379 s each on 16 vCPUs (AMD EPYC, Intel Xeon).", "r²SCAN relaxation of the stack in our DFT code, 10 runs (384 atoms): 342 to 1,810 s each on 16 vCPUs (AMD EPYC, Intel Xeon)."]}